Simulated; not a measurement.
{"formula": "NaAuIn2", "space_group": "Cmcm", "property": "relaxed structure and formation energy", "method": {"name": "r²SCAN", "program": "our DFT code", "known_error": "On alloys and other crystals with few anions or none in our tests, it missed measured formation enthalpies by 0.05 eV per atom and volumes by 1.5% on average. Its competing phases and elements may have used one too. Put on one zero, their energies agreed within 0.13 meV per atom in nine of ten, but about one magnetic run in fifty ended in another state."}, "notes": ["A learned potential took the relaxation's first steps, and DFT finished it. No distortion of lower symmetry was looked for, except any that an order of spins or orbitals brings, so the crystal may be unstable against one.", "The values with spin–orbit coupling rest on a further run, with no atom moved. All the others leave it out. In our tests on six compounds, our DFT code and VASP differed by 0.01 eV per atom on average in the coupling's effect on the formation energy.", "The hull is built from a list of measured and predicted phases of these elements, in the same method. Most of those were relaxed by a learned potential and then loosely by DFT, which in a few left the potential's cell as it was.", "In our tests the cohesive energies of 22 transition metals missed by 0.4 eV per atom on average, and a compound carries its elements' errors in proportion.", "The states at the Fermi level are averaged over about 0.1 eV.", "The formation energy is relative to bcc Na, fcc Au and tetragonal In.", "Our list of phases has no other structure of this formula, so none was compared."], "structure": {"cell": {"a": 4.487, "b": 10.437, "c": 7.905}, "sites": [["Na", "4c", 0, 0.0692, 0.25], ["Au", "4c", 0, 0.7837, 0.25], ["In", "8f", 0, 0.3605, 0.0522]], "relaxed_in": "r²SCAN", "before_relaxation": {"source": "a calculated one from the Materials Project", "space_group": "Cmcm", "cell": {"a": 4.512, "b": 10.355, "c": 7.944}, "sites": [["Na", "4c", 0, 0.0701, 0.25], ["Au", "4c", 0, 0.7843, 0.25], ["In", "8f", 0, 0.3596, 0.0528]]}}, "values": {"formation_energy_eV_per_atom": -0.384, "energy_above_hull_meV_per_atom": 0, "cohesive_energy_eV_per_atom": 2.71, "band_gap_eV": 0.0, "states_at_fermi_level_per_eV_per_atom": 0.31, "unenhanced_sommerfeld_coefficient_mJ_per_K2_per_mol_of_atoms": 0.74, "density_g_per_cm3": 8.07, "volume_Å3_per_atom": 23.14, "magnetic_order": "none", "formation_energy_with_spin_orbit_eV_per_atom": -0.394, "band_gap_with_spin_orbit_eV": 0.0, "states_at_fermi_level_with_spin_orbit_per_eV_per_atom": 0.3, "dimensions_of_bonding": 3, "is_polar": false, "nearest_neighbours_Å": {"Au–In": 2.82, "Na–Au": 2.98}, "neighbours": {"Na": "3 Au (1 at 2.98 and 2 at 3.17 Å) and 10 In (4 at 3.36, 2 at 3.42 and 4 at 3.50 Å)", "Au": "6 In (2 at 2.82 and 4 at 2.85 Å) and 3 Na (1 at 2.98 and 2 at 3.17 Å)", "In": "3 Au (1 at 2.82 and 2 at 2.85 Å), 4 In (1 at 3.03, 1 at 3.13 and 2 at 3.32 Å) and 5 Na (2 at 3.36, 1 at 3.42 and 2 at 3.50 Å)"}, "lowest_mixture_of_other_formulas": [{"formula": "Na2Au3In5", "space_group": "Cmc2_1", "share_of_atoms": 0.625, "formation_energy_eV_per_atom": -0.351, "structure_is_from": "Alexandria"}, {"formula": "NaIn2", "space_group": "Imma", "share_of_atoms": 0.188, "formation_energy_eV_per_atom": -0.238, "structure_is_from": "Alexandria"}, {"formula": "NaAuIn", "space_group": "Pnma", "share_of_atoms": 0.188, "formation_energy_eV_per_atom": -0.4, "structure_is_from": "Alexandria"}], "energy_above_that_mixture_meV_per_atom": -45}, "notes_on_the_results": {"notes": ["The relaxed crystal is itself among the listed phases, one from the Materials Project, and the Materials Project or the COD lists a sample in its space group.", "No moments survive from a start with parallel spins."]}, "run_times": {"relaxation_and_ground_state": ["Our DFT code, r²SCAN single point, 4 runs (8 atoms): from 7 s (75 k-points, spin-polarised) to 29 s (540 k-points) on 4 vCPUs (AMD EPYC), summing to 69 s.", "Our DFT code, r²SCAN relaxation, 2 runs (8 atoms): 10 s (240 k-points, 5 steps) and 12 s (540 k-points, 4 steps) on 16 vCPUs (AMD EPYC).", "Our DFT code, r²SCAN single point with band energies (8 atoms, 240 k-points, bands at 244 k-points): 8 s on 16 vCPUs (AMD EPYC).", "Our DFT code, r²SCAN single point with density of states (8 atoms, 108 k-points, 864-point k-mesh for the density of states): 15 s on 4 vCPUs (AMD EPYC).", "Our DFT code, r²SCAN+SOC single point with density of states (8 atoms, 108 k-points, 864-point k-mesh for the density of states): 24 s on 16 vCPUs (AMD EPYC).", "Together these used 20 vCPU-minutes."]}}